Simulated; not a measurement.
{"material": "amorphous SiO₂/largely crystalline HfO₂ with an oxide layer of 75% Sm and 25% P", "family": "dipole layers between amorphous silica and largely crystalline hafnia", "design": {"dopant": "Sm", "codopant": "P", "share": 25}, "added_cations_1e14_per_cm2": {"P": 1.81, "Sm": 5.44}, "method": "Learned potentials made this structure. NEP89 quenched the two films, and PET-MAD relaxed them, and then, with every mass set to 25 u, melted the middle of the stack at 5000 K, held it at 3200 K for 4.5 ps, cooled it to 1400 K in 9 ps and then to 100 K, and relaxed it. r²SCAN in our DFT code at 500 eV (PAW, Γ point, dipole correction) then relaxed it for up to 12 steps, towards 0.12 eV/Å. Atoms tagged 0 stayed where the potentials put them, and those tagged 2 moved as one body. The undoped stacks' and crystalline oxides' values were calculated beforehand in our DFT code, with the same PAW files. A threshold shift is the vacuum step of a blank, which is the same stack with a layer of HfO₂, less this stack's. The learned potential is poor for open 4f shells, so it melted Y in place of Sm, and only the DFT relaxation tells the two apart. There Sm is trivalent, with its 4f electrons held in the core, so their levels are left out of the gap. In trials with P alone, no chain of bonds joined the silica to the hafnia in 3 of 16 cells. The shift of such a cell is that of two separate faces with the oxide between them, and not of a bonded gate stack.", "check_against_measurements": "This method missed its check: for six elements, differences between mean shifts were 0.32 V off, where 0.25 was allowed and predicting no change gives 0.44. That supports a large change's direction, and not its size. The other quantities are unchecked. No measured shift was compared for P. No measured shift was compared for Sm.", "limits": "There is no silicon channel, gate metal or fixed charge, and the layer was put at the interface by hand. The potentials have no explicit long-range electrostatics. PET-MAD's energies favour large dipoles more than r²SCAN's do, so it probably exaggerates differences between layers. The slab's free faces can set its gap. The melt's height is fixed by an assumed volume for each oxide, which the added thickness mostly repeats.", "note": "This is one small glass. Its step scatters from glass to glass by 0.6 to 1.2 V, depending on the layer, so only the mean of many is a prediction. A state's shares are as our DFT code divides it among the atoms, and another division would give other shares.", "caution": "Some of these results are doubtful; see the notes after them.", "zero_of_the_shifts": "The blank only adds HfO₂ to HfO₂, which should shift nothing, yet its vacuum step lies 0.26 ± 0.05 V from that of the stack with no layer, for an unknown cause. So the zero of these shifts is unsure by about that much, and those from the blank were mostly more negative than the measured ones.", "threshold_shift_of_all_cells_V": {"mean": -0.531, "standard_error": 0.08, "cells": 126, "mean_from_the_stack_with_no_layer": -0.278}, "r2SCAN": {"vacuum_step_hafnia_less_silica_eV": -0.442, "slab_gap_eV": 3.763, "highest_filled_state_shares": {"Si": 0.0, "O": 0.94, "Hf": 0.06, "Sm": 0.0, "P": 0.0}, "lowest_empty_state_shares": {"Si": 0.0, "O": 0.47, "Hf": 0.53, "Sm": 0.0, "P": 0.0}, "threshold_shift_V": -0.825, "largest_force_left_eV_per_angstrom": 0.094, "dopants": {"P": {"effective_coordination_number": 3.92, "oxygen_bond_angstrom": 1.527, "share_of_its_oxygens_on_Si": 0.5, "share_of_its_oxygens_on_Hf": 0.25}, "Sm": {"effective_coordination_number": 5.04, "oxygen_bond_angstrom": 2.309, "share_of_its_oxygens_on_Si": 0.52, "share_of_its_oxygens_on_Hf": 0.43}}, "Si_O_Si_bridges": 39, "oxygens_on_one_Si": 18, "O_O_bonds": 0}, "structure_from_the_learned_potentials": {"cell_angstrom": [10.5, 10.5, 30.0], "elements": "Si O Si O O O O O O Si O O Si O O O Si O O O Si O O O Si O O O O O Si O Si Si Si Si Si Si O O O O O Si Si O O O Si O O Si O Si Si O O Si O Si O O O O Si O O O O O Si O O O O Hf O O O O Hf O O Hf O Hf Hf O O O O O Hf O Hf O Hf O Hf Hf Hf O Hf O Hf O Hf O Hf O O Hf O O Hf O Hf O O O O O O Hf Hf Hf Hf O O O O Hf O O O O O O O O O Hf O O O Sm O O O O Sm O O O O P Sm P O O Sm O Sm Sm O O", "tags": "1101011001111011100000001111101011110001110010010010100110011011100100011222211212221212111121121112121222112221121122111211122112222222111122121111111111111111111111", "positions_angstrom": [[9.684, 4.11, 14.024], [1.787, 0.835, 12.294], [9.562, 9.841, 6.666], [1.51, 7.902, 9.842], [8.583, 8.67, 6.058], [0.576, 4.948, 14.131], [7.176, 3.754, 20.337], [3.155, 3.699, 8.222], [9.185, 4.072, 5.962], [3.988, 9.218, 12.152], [5.447, 4.379, 12.145], [1.088, 3.154, 9.896], [8.107, 7.406, 9.592], [2.905, 9.26, 7.954], [1.356, 10.484, 9.87], [5.539, 3.351, 9.767], [2.371, 9.223, 9.498], [1.441, 1.63, 7.657], [7.373, 2.01, 6.141], [2.531, 6.176, 7.671], [7.741, 3.559, 6.592], [5.068, 5.57, 7.951], [2.299, 7.861, 5.731], [6.284, 1.317, 8.413], [5.899, 2.444, 16.779], [0.122, 6.383, 11.441], [8.555, 5.885, 9.47], [5.22, 8.212, 12.489], [3.586, 2.702, 11.323], [8.574, 0.166, 7.683], [3.255, 1.546, 12.356], [7.752, 3.458, 8.248], [0.642, 0.192, 11.303], [6.846, 2.609, 9.278], [4.566, 3.986, 10.89], [8.636, 2.12, 11.928], [7.122, 0.737, 7.156], [2.515, 6.272, 6.054], [0.587, 4.054, 7.677], [0.411, 9.162, 11.932], [9.473, 3.535, 12.44], [3.726, 5.209, 10.149], [2.121, 0.061, 5.753], [1.067, 1.28, 6.088], [6.835, 8.219, 12.215], [4.037, 5.784, 5.577], [10.129, 0.573, 5.754], [2.936, 8.71, 13.265], [3.575, 5.255, 8.506], [0.416, 9.106, 7.178], [6.991, 7.73, 10.72], [7.108, 8.424, 6.757], [2.364, 6.143, 15.923], [5.492, 5.781, 6.391], [1.964, 9.177, 6.628], [4.347, 0.33, 12.446], [2.698, 9.26, 16.03], [1.657, 3.068, 8.393], [7.347, 8.009, 8.317], [2.069, 4.996, 14.828], [7.408, 9.611, 12.707], [6.373, 9.893, 6.598], [3.592, 9.228, 10.579], [3.356, 5.028, 13.901], [0.216, 7.847, 10.841], [0.985, 2.749, 5.379], [1.237, 5.369, 5.506], [9.804, 1.042, 11.537], [6.233, 7.219, 6.125], [6.572, 4.59, 6.065], [0.334, 4.105, 6.076], [9.413, 8.319, 9.993], [4.533, 9.845, 18.968], [2.356, 8.144, 22.8], [0.593, 3.21, 24.616], [4.105, 7.03, 23.087], [5.85, 5.624, 22.601], [4.477, 7.506, 17.287], [5.909, 1.939, 15.189], [7.609, 0.404, 24.552], [5.68, 0.879, 19.967], [4.101, 3.214, 24.614], [0.599, 0.402, 24.558], [4.098, 1.779, 23.089], [9.707, 2.193, 18.528], [0.605, 7.027, 23.094], [8.326, 9.64, 21.12], [7.596, 3.213, 24.611], [7.722, 1.249, 20.825], [7.486, 2.558, 17.103], [0.203, 1.778, 20.872], [6.082, 6.04, 14.78], [9.347, 4.363, 24.189], [7.205, 8.696, 17.685], [8.938, 8.797, 16.738], [2.343, 0.367, 22.604], [9.582, 6.735, 19.925], [1.762, 9.454, 18.605], [9.11, 2.992, 20.258], [2.347, 4.362, 24.189], [0.493, 0.546, 19.189], [5.848, 2.895, 22.794], [5.725, 5.004, 20.586], [4.097, 5.654, 24.555], [0.595, 1.777, 23.087], [4.111, 8.462, 24.615], [9.161, 1.718, 16.613], [9.641, 2.949, 15.106], [5.85, 4.364, 24.183], [7.604, 8.463, 24.613], [5.855, 8.147, 22.792], [5.755, 8.179, 18.794], [3.941, 4.452, 19.887], [9.348, 5.623, 22.608], [2.539, 5.852, 20.526], [2.191, 6.13, 18.635], [9.358, 9.615, 24.184], [9.358, 8.145, 22.8], [4.332, 1.68, 20.984], [7.928, 7.39, 20.902], [9.819, 7.446, 18.06], [0.609, 8.46, 24.621], [9.73, 4.806, 19.807], [6.817, 0.283, 14.276], [3.194, 0.064, 17.684], [7.6, 1.779, 23.083], [5.858, 9.612, 24.184], [0.099, 8.397, 15.592], [2.052, 1.462, 18.406], [5.852, 0.37, 22.601], [7.596, 5.656, 24.561], [7.604, 7.03, 23.088], [4.101, 0.404, 24.557], [2.346, 2.891, 22.804], [9.353, 0.37, 22.597], [2.341, 5.619, 22.605], [0.763, 6.923, 20.941], [9.795, 9.464, 19.994], [6.565, 9.512, 20.217], [8.136, 7.308, 15.468], [0.599, 5.652, 24.566], [2.356, 9.613, 24.189], [5.307, 1.59, 18.033], [9.347, 2.897, 22.795], [3.233, 2.294, 13.839], [5.23, 3.985, 14.191], [5.574, 9.496, 15.002], [5.938, 6.124, 18.998], [1.222, 1.223, 15.027], [8.344, 5.055, 14.323], [4.079, 5.395, 17.73], [5.159, 3.889, 16.57], [8.33, 0.107, 15.548], [2.105, 3.515, 15.677], [3.472, 1.452, 16.113], [7.539, 6.394, 14.461], [1.26, 9.581, 14.347], [2.454, 2.074, 15.223], [7.96, 2.502, 10.498], [4.135, 6.873, 20.951], [4.294, 7.888, 15.091], [9.936, 10.471, 17.446], [1.457, 7.735, 17.3], [10.022, 4.625, 10.34], [7.584, 1.802, 13.047], [7.58, 6.994, 13.042]]}, "structure_after_r2SCAN": {"cell_angstrom": [10.5, 10.5, 30.0], "elements": "Si O Si O O O O O O Si O O Si O O O Si O O O Si O O O Si O O O O O Si O Si Si Si Si Si Si O O O O O Si Si O O O Si O O Si O Si Si O O Si O Si O O O O Si O O O O O Si O O O O Hf O O O O Hf O O Hf O Hf Hf O O O O O Hf O Hf O Hf O Hf Hf Hf O Hf O Hf O Hf O Hf O O Hf O O Hf O Hf O O O O O O Hf Hf Hf Hf O O O O Hf O O O O O O O O O Hf O O O Sm O O O O Sm O O O O P Sm P O O Sm O Sm Sm O O", "tags": "1101011001111011100000001111101011110001110010010010100110011011100100011222211212221212111121121112121222112221121122111211122112222222111122121111111111111111111111", "positions_angstrom": [[9.523, 3.978, 14.11], [1.698, 0.884, 12.194], [9.562, 9.841, 6.666], [1.455, 7.876, 9.802], [8.583, 8.67, 6.058], [0.416, 4.818, 14.184], [7.01, 3.573, 20.381], [3.155, 3.699, 8.222], [9.185, 4.072, 5.962], [3.89, 9.201, 12.151], [5.49, 4.498, 12.1], [1.119, 3.101, 9.899], [8.087, 7.362, 9.578], [2.905, 9.26, 7.954], [1.247, 10.451, 9.81], [5.508, 3.351, 9.755], [2.302, 9.213, 9.481], [1.441, 1.63, 7.657], [7.373, 2.01, 6.141], [2.531, 6.176, 7.671], [7.741, 3.559, 6.592], [5.068, 5.57, 7.951], [2.299, 7.861, 5.731], [6.284, 1.317, 8.413], [5.752, 2.164, 16.784], [0.071, 6.384, 11.462], [8.562, 5.861, 9.379], [5.121, 8.178, 12.405], [3.635, 2.744, 11.423], [8.574, 0.166, 7.683], [3.174, 1.535, 12.348], [7.752, 3.458, 8.248], [0.561, 0.174, 11.257], [6.821, 2.619, 9.272], [4.579, 4.031, 10.899], [8.519, 2.035, 11.947], [7.122, 0.737, 7.156], [2.515, 6.272, 6.054], [0.587, 4.054, 7.677], [0.366, 9.146, 11.892], [9.362, 3.396, 12.532], [3.703, 5.218, 10.142], [2.121, 0.061, 5.753], [1.067, 1.28, 6.088], [6.741, 8.107, 12.198], [4.037, 5.784, 5.577], [10.129, 0.573, 5.754], [2.832, 8.696, 13.255], [3.575, 5.255, 8.506], [0.416, 9.106, 7.178], [6.968, 7.582, 10.723], [7.108, 8.424, 6.757], [2.238, 6.044, 15.904], [5.492, 5.781, 6.391], [1.964, 9.177, 6.628], [4.253, 0.31, 12.443], [2.554, 9.214, 16.098], [1.657, 3.068, 8.393], [7.347, 8.009, 8.317], [1.94, 4.894, 14.824], [7.388, 9.476, 12.668], [6.373, 9.893, 6.598], [3.498, 9.244, 10.575], [3.213, 4.913, 13.87], [0.174, 7.83, 10.822], [0.985, 2.749, 5.379], [1.237, 5.369, 5.506], [9.69, 0.972, 11.525], [6.233, 7.219, 6.125], [6.572, 4.59, 6.065], [0.334, 4.105, 6.076], [9.369, 8.3, 9.981], [4.373, 9.669, 19.041], [2.18, 7.923, 22.845], [0.417, 2.989, 24.66], [3.929, 6.809, 23.131], [5.675, 5.402, 22.646], [4.235, 7.368, 17.366], [5.797, 1.667, 15.199], [7.433, 0.182, 24.597], [5.514, 0.663, 20.025], [3.925, 2.993, 24.658], [0.424, 0.18, 24.602], [3.923, 1.558, 23.133], [9.528, 1.975, 18.604], [0.429, 6.806, 23.138], [8.178, 9.422, 21.168], [7.421, 2.992, 24.656], [7.557, 1.047, 20.883], [7.326, 2.167, 17.186], [0.067, 1.594, 20.934], [5.924, 5.903, 14.858], [9.172, 4.142, 24.233], [6.995, 8.568, 17.644], [8.8, 8.596, 16.812], [2.168, 0.146, 22.648], [9.411, 6.471, 19.991], [1.704, 9.374, 18.756], [8.931, 2.763, 20.33], [2.171, 4.141, 24.233], [0.384, 0.385, 19.254], [5.673, 2.674, 22.838], [5.582, 4.849, 20.618], [3.922, 5.433, 24.599], [0.419, 1.556, 23.131], [3.935, 8.241, 24.66], [9.064, 1.505, 16.681], [9.433, 2.843, 15.211], [5.674, 4.143, 24.227], [7.429, 8.242, 24.658], [5.68, 7.926, 22.836], [5.587, 8.017, 18.806], [3.83, 4.222, 19.933], [9.172, 5.402, 22.652], [2.361, 5.554, 20.575], [1.977, 5.822, 18.693], [9.182, 9.394, 24.229], [9.183, 7.924, 22.844], [4.157, 1.457, 21.02], [7.767, 7.15, 20.952], [9.623, 7.268, 18.158], [0.434, 8.239, 24.665], [9.585, 4.555, 19.843], [6.792, 0.097, 14.276], [3.083, -0.002, 17.734], [7.424, 1.558, 23.127], [5.682, 9.391, 24.228], [-0.052, 8.167, 15.663], [1.846, 1.372, 18.353], [5.676, 0.149, 22.646], [7.42, 5.434, 24.605], [7.429, 6.809, 23.132], [3.926, 0.182, 24.601], [2.17, 2.67, 22.848], [9.178, 0.149, 22.641], [2.165, 5.398, 22.65], [0.592, 6.685, 20.986], [9.628, 9.308, 20.028], [6.442, 9.302, 20.233], [8.022, 7.12, 15.516], [0.423, 5.431, 24.61], [2.18, 9.391, 24.233], [5.064, 1.35, 18.028], [9.171, 2.676, 22.84], [3.091, 2.21, 13.86], [5.159, 3.776, 14.136], [5.571, 9.287, 14.946], [5.8, 5.963, 19.02], [1.055, 1.194, 15.031], [8.151, 4.903, 14.314], [3.934, 5.152, 17.735], [5.129, 3.651, 16.562], [8.326, -0.089, 15.511], [2.016, 3.44, 15.714], [3.331, 1.35, 16.113], [7.371, 6.255, 14.503], [1.029, 9.478, 14.396], [2.317, 1.993, 15.242], [7.921, 2.509, 10.502], [3.933, 6.622, 20.984], [4.134, 7.716, 15.079], [9.851, 10.259, 17.488], [1.356, 7.599, 17.438], [9.959, 4.54, 10.39], [7.404, 1.69, 13.0], [7.386, 6.88, 13.1]]}, "notes_on_the_results": {"known_limit": "Where our DFT code holds a lanthanide's 4f shell in the core, it uses pslibrary's PAW files with an added f projector. That projector was set by agreement with VASP, so a repeat in VASP isn't wholly independent. "}, "run_times": ["melt and quench of 2 cells with the learned potential PET-MAD, 64 runs (166 atoms): 2,978 to 6,451 s each on 4 vCPUs (AMD EPYC, Intel Xeon).", "r²SCAN relaxation in our DFT code, 128 runs (166 atoms): 169 to 1,270 s each on 16 vCPUs (AMD EPYC, Intel Xeon).", "HSE06 single point in our DFT code, 3 runs (166 atoms): 434 to 578 s each on 16 vCPUs (AMD EPYC)."]}